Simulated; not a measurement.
{"property": "formation energy and charge levels of a defect in a 2D semiconductor or insulator", "host": "monolayer MoS₂ (2H)", "formula": "MoS2", "defect": "an adatom of Pb", "symbol": "Pb_ad", "series": ["Adatoms on monolayer MoS₂, with what is put in changing", "Monolayers with Pb as an adatom, with the host changing"], "method": "Plane-wave PAW DFT in our DFT code, on a free-standing monolayer that repeats only in its plane, with no symmetry and no vibrations. r²SCAN+rVV10 made 90 rough relaxations in a cell of 48 sites at one k-point, from different sites, remade bonds, random moves and net spins, and from the lowest neutral shapes among 120 relaxations in a learned potential. The search had no starts from the learned potential PET-MAD. In 3,051 other cases its starts gave a neutral form over 0.1 eV (4% of a typical gap) below the other first starts' in 1.0%, and such a form of another defect in 2.4%. That test covered only neutral states. r²SCAN+rVV10 relaxed the lowest few at each charge in the main cell of 108 sites at Γ, and HSE06, which has no dispersion here, relaxed the lowest few of those, and each charge's shape at the next. r²SCAN+rVV10 also tried HSE06's lowest. rev-vdW-DF2 relaxed only r²SCAN+rVV10's lowest, or failing that HSE06's. Each of these three functionals has its own lattice, which is held. Forces were brought under 0.025 eV/Å. The charges from −2 to +2 were tried. The screened hybrid is a single point on HSE06's structure. It is r²SCAN with a share of exact exchange that follows the sheet's calculated screening, from 6% at short range to 100% at long range. Spin–orbit coupling is only in the values that name it, which are single points with any moment along the normal. Each listed charge's lowest state in the main cell was tested by our DFT code's search for lower electronic states. A charged cell is corrected to a lone defect by our own form of the dielectric-slab correction (after Komsa and others, Phys. Rev. X 4, 031044), with r²SCAN+rVV10's static polarisabilities and the far atoms' potentials. VASP 6.6.1 repeated r²SCAN+rVV10's structures as single points.", "lab_check_and_known_error": "This kind missed its lab check for levels, sites and ionisation energies, and passed it for the type of doping. The levels were measured by tunnelling in Mo and W dichalcogenides on substrates, while these sheets are free, and are themselves uncertain by 0.1 to 0.35 eV. With spin–orbit shifts added, HSE06's one-electron levels missed 21 measured depths by 0.30 eV on average (14% of the gap, against a mark of 10%), mostly by being shallower, and ordered 87% of clearly different pairs rightly. Its charge transition levels missed 12 by 0.29 eV (15%), the screened hybrid's by 0.27 (14%), and both ordered only 55% rightly. HSE06 had the measured type of doping in 24 of 26 cases, and the site, shape or spin in 10 of 14, some of them measured on thicker crystals, and two hosts' ionisation energies missed by 3% on average. Before doubtful measurements were set aside those were 25 of 29, 10 of 15 and, for three hosts, 6%. No formation energy was checked against a measurement. In r²SCAN+rVV10, and mostly in Mo and W dichalcogenides, a cell about twice as large moved formation energies and levels by 0.02 eV on average (under 1% of the mean energy or gap), though a shallow carrier's can move by 0.2. In that functional VASP repeated 49 formation energies to 0.02 eV on average (0.7% of their mean size), and 99 levels to under 0.01 eV (0.3% of the gap). In 59 cases from across this kind, a search with three times the starts found an HSE06 state that was over 0.1 eV lower (4% of a typical gap) at 10 of 195 charges, by up to 0.85 eV, though at none in a Mo or W dichalcogenide.", "definitions": "A defect counts as named while its guests stay near their sites and no other atom leaves its own by most of a bond. Other defects of the same atoms, such as swaps, weren't searched in full. Charge transition levels are thermodynamic, between the lowest shapes and spins found at each charge, and include the weakly screened energy of charging a sheet in vacuum. Of the band gaps, only the screened hybrid's and G₀W₀'s have that energy too, so a level just beyond another method's edge (a negative depth) can be inside a free sheet's gap. The screened hybrid's depths can be a few tenths of an eV too large, as its gap is mostly wider than G₀W₀'s and lacks spin–orbit coupling. A substrate or a dielectric would narrow the gap, and make donors and acceptors shallower. A carrier spreads over the cell if its mean weight on the outer half of the atoms is over 60% of that on all. A charge that is only such a carrier isn't counted, and a method that doesn't hold a charge has no value for its levels. A defect that is positive at mid-gap acts as a donor, and one that is negative as an acceptor, while a neutral one may still be a deep trap. There two charges are given where a level lies within 0.1 eV, and a neutral defect's spread carrier counts as given up. The screening length is 2π times the in-plane polarisability. One-electron levels are Kohn–Sham eigenvalues above that method's valence band, aligned by the far atoms with no charge correction. They're among the ten bands on either side of the last filled one, less those that spread over the cell. Without spin or spin–orbit coupling each holds two electrons. HSE06's solid reservoirs have r²SCAN+rVV10's cells, which are scaled to its own minimum unless they hold layers, chains or molecules. In a limit that is rich in one of the host's elements, the monolayer sets the other's, and no further compound is considered. A method in which the monolayer is unstable against its elements has no such limits. Heights count from the bent sheet, and nearest atoms are in Å from the defect's middle, with z along the normal. Moments are Hirshfeld's. A small v is a vacancy.", "notes": ["Pb_ad(0) ended with other moments in r²SCAN+rVV10 with spin–orbit coupling than it started with.", "At the charge -1, r²SCAN+rVV10 didn't hold a further electron at the defect.", "At the charge -2, r²SCAN+rVV10 didn't hold a further electron at the defect.", "In HSE06 the charge +2 is stable over less than 0.15 eV, which is within the method's error."], "host_values": {"lattice_constants_Å": {"HSE06": [3.15], "r²SCAN+rVV10": [3.172], "rev-vdW-DF2": [3.17]}, "bonds_in_HSE06_Å": {"Mo–S": [2.39]}, "band_gap_eV": {"HSE06": 2.22, "screened hybrid": 2.75, "r²SCAN+rVV10": 1.77, "rev-vdW-DF2": 1.73, "r²SCAN+rVV10 with spin–orbit coupling": 1.73, "G₀W₀ from r²SCAN, on HSE06's structure": 2.49}, "valence_band_from_the_vacuum_eV": {"HSE06": -6.38, "screened hybrid": -6.66, "r²SCAN+rVV10": -6.16, "rev-vdW-DF2": -6.16, "r²SCAN+rVV10 with spin–orbit coupling": -6.12}, "static_screening_length_in_r²SCAN+rVV10_Å": 42.2, "formation_energy_eV_per_formula_unit": {"HSE06": -2.92, "r²SCAN+rVV10": -2.78, "rev-vdW-DF2": -2.68}}, "formation_energy_when_neutral_eV": {"from fcc Pb": {"HSE06": 2.08, "r²SCAN+rVV10": 1.98, "rev-vdW-DF2": 1.97, "r²SCAN+rVV10 in VASP": 1.97}}, "energy_released_as_the_free_neutral_atom_joins_the_sheet_eV": {"HSE06": 0.7, "r²SCAN+rVV10": 1.12, "rev-vdW-DF2": 1.18}, "charge_with_the_Fermi_level_at_mid_gap": {"HSE06": "+1", "screened hybrid": "+1", "r²SCAN+rVV10": "+1", "rev-vdW-DF2": "+1"}, "charges_stable_within_the_gap": {"HSE06": [2, 1, 0], "screened hybrid": [2, 1, 0]}, "charge_transition_levels": [{"transition": "(+2/+1)", "from_the_vacuum_eV": {"HSE06": -6.28, "screened hybrid": -6.33, "r²SCAN+rVV10": -6.3, "rev-vdW-DF2": -6.34, "r²SCAN+rVV10 with spin–orbit coupling": -6.57, "r²SCAN+rVV10 in VASP": -6.31}, "above_the_valence_band_eV": {"HSE06": 0.1, "screened hybrid": 0.33, "r²SCAN+rVV10": -0.14, "rev-vdW-DF2": -0.18, "r²SCAN+rVV10 with spin–orbit coupling": -0.45}, "below_the_conduction_band_eV": {"HSE06": 2.12, "screened hybrid": 2.42, "r²SCAN+rVV10": 1.91, "rev-vdW-DF2": 1.91, "r²SCAN+rVV10 with spin–orbit coupling": 2.18}}, {"transition": "(+1/0)", "from_the_vacuum_eV": {"HSE06": -5.01, "screened hybrid": -5.09, "r²SCAN+rVV10": -5.1, "rev-vdW-DF2": -5.19, "r²SCAN+rVV10 with spin–orbit coupling": -5.17, "r²SCAN+rVV10 in VASP": -5.11}, "above_the_valence_band_eV": {"HSE06": 1.37, "screened hybrid": 1.56, "r²SCAN+rVV10": 1.06, "rev-vdW-DF2": 0.97, "r²SCAN+rVV10 with spin–orbit coupling": 0.95}, "below_the_conduction_band_eV": {"HSE06": 0.86, "screened hybrid": 1.19, "r²SCAN+rVV10": 0.7, "rev-vdW-DF2": 0.76, "r²SCAN+rVV10 with spin–orbit coupling": 0.78}}], "agreement_of_the_methods": "HSE06, r²SCAN+rVV10 and rev-vdW-DF2 agree on the sign of the formation energy from the elements, and span 0.11 eV, or 5% of the largest. HSE06, screened hybrid, r²SCAN+rVV10 and rev-vdW-DF2 agree on its charge at mid-gap. From the vacuum, the 4 functionals' (+2/+1) levels span 0.06 eV, or 3% of HSE06's gap. From the vacuum, the 4 functionals' (+1/0) levels span 0.18 eV, or 8% of HSE06's gap.", "states": [{"charge": 2, "method": "HSE06", "net_spin_μB": 0, "structure": "One Pb lies 1.99 Å beyond the sheet's outer plane of atoms, in line with a site of Mo along the normal, with 3 S at 2.74 Å and 1 Mo at 3.51 Å.", "Bader_charges_e": ["Pb +1.25"], "one_electron_levels_in_the_gap_eV": {"HSE06": ["1.73 (×2): empty, 42% on Pb, 30% on S, 28% on Mo", "1.93: empty, 54% on Mo, 25% on S, 21% on Pb"], "r²SCAN+rVV10 with spin–orbit coupling": ["0.75 (×2): empty", "1.53 (×4): empty", "1.71 (×2): empty"]}, "charge_correction_eV": 3.65, "nearest_atoms": ["Pb 0.00 0.00 3.60", "S 0.00 1.88 1.62", "S -1.63 -0.94 1.62", "S 1.63 -0.94 1.62", "Mo 0.00 0.00 0.09"]}, {"charge": 1, "method": "HSE06", "net_spin_μB": 1, "structure": "One Pb lies 2.31 Å beyond the sheet's outer plane of atoms, bridging two atoms, with 2 S at 2.79 Å.", "largest_moments_μB": ["Pb 0.74"], "Bader_charges_e": ["Pb +0.80"], "one_electron_levels_in_the_gap_eV": {"HSE06": ["0.87: up, filled, 68% on Pb, 19% on S, 12% on Mo", "2.04: up, empty, 46% on Mo, 30% on S, 24% on Pb", "2.21: up, empty, 39% on Pb, 31% on Mo, 30% on S", "2.15 (×2): down, empty, 55% on Mo, 28% on S, 17% on Pb"], "r²SCAN+rVV10 with spin–orbit coupling": ["0.54: filled", "1.19: empty", "1.61: empty"]}, "charge_correction_eV": 0.99, "nearest_atoms": ["Pb 0.00 0.00 3.87", "S 0.71 1.41 1.57", "S -0.87 -1.32 1.57", "S 2.31 -1.34 1.56", "S -2.45 1.41 1.56"]}, {"charge": 0, "method": "HSE06", "net_spin_μB": 2, "structure": "One Pb lies 2.64 Å beyond the sheet's outer plane of atoms, in line with a site of S along the normal, with 1 S at 2.65 Å.", "largest_moments_μB": ["Pb 1.35", "Mo 0.13", "Mo 0.13", "Mo 0.13", "S 0.08"], "Bader_charges_e": ["Pb +0.34"], "one_electron_levels_in_the_gap_eV": {"HSE06": ["1.51 (×2): up, filled, 65% on Pb, 20% on S, 15% on Mo"], "r²SCAN+rVV10 with spin–orbit coupling": ["1.33 (×2): filled"]}, "nearest_atoms": ["Pb 0.00 0.00 4.19", "S -0.02 -0.02 1.54", "S 1.56 2.71 1.55", "S 3.13 -0.01 1.55", "S -1.59 2.71 1.55", "S 1.55 -2.74 1.55", "S -3.16 -0.01 1.55", "S -1.59 -2.74 1.55"], "next_states_found": [{"higher_by_eV": {"HSE06": 0.26}, "net_spin_μB": 0, "structure": "One Pb lies 2.24 Å beyond the sheet's outer plane of atoms, bridging two atoms, with 2 S at 2.71 Å."}]}], "lowest_neutral_shapes_of_the_search": [{"method": "r²SCAN+rVV10, roughly, in the small cell", "above_the_lowest_eV": 0.0, "net_spin_μB": 2, "structure": "One Pb lies 2.63 Å beyond the sheet's outer plane of atoms, in line with a site of S along the normal, with 1 S at 2.64 Å."}, {"method": "r²SCAN+rVV10, roughly, in the small cell", "above_the_lowest_eV": 0.23, "net_spin_μB": 0, "structure": "One Pb lies 2.21 Å beyond the sheet's outer plane of atoms, bridging two atoms, with 2 S at 2.69 and 2.71 Å."}], "run_times": ["r²SCAN+rVV10 single point in our DFT code (48 atoms): 16 s on 4 vCPUs (AMD EPYC).", "r²SCAN+rVV10 rough relaxations of the search, up to eight in turn, in our DFT code, 20 runs (49 atoms): 76 to 2,321 s each on 4 vCPUs (AMD EPYC 9755).", "relaxations with a learned potential, and not DFT (49 atoms): 2 s on one shared H100.", "r²SCAN+rVV10 single point in our DFT code, 5 runs (108 to 109 atoms): 25 to 118 s each on 16 vCPUs (AMD EPYC, AMD EPYC 9755).", "r²SCAN+rVV10 relaxation in our DFT code, 11 runs (109 atoms): 88 to 284 s each on 16 vCPUs (AMD EPYC 9755, Intel Xeon 6975P-C).", "HSE06 single point in our DFT code (108 atoms): 13 s on one H200.", "HSE06 relaxation in our DFT code, 8 runs (109 atoms): 12 to 33 s each on one H100.", "HSE06 search for a lower electronic state in our DFT code, 4 runs (109 atoms): 24 to 77 s each on one H100.", "r²SCAN+rVV10 search for a lower electronic state in our DFT code, 4 runs (109 atoms): 259 to 1,074 s each on 16 vCPUs (AMD EPYC 9755, Intel Xeon Platinum 8488C).", "screened hybrid single point in our DFT code (108 atoms): 22 s on one H200.", "screened hybrid single point with a search for a lower electronic state in our DFT code, 3 runs (109 atoms): 42 to 65 s each on one H100.", "rev-vdW-DF2 single point in our DFT code (108 atoms): 21 s on 16 vCPUs (AMD EPYC).", "rev-vdW-DF2 relaxation with a search for a lower electronic state in our DFT code, 3 runs (109 atoms): 81 to 208 s each on 16 vCPUs (AMD EPYC 9755).", "r²SCAN+rVV10 spin–orbit single point in our DFT code (108 atoms): 10 s on one H200.", "r²SCAN+rVV10 spin–orbit single point with a search for a lower electronic state in our DFT code, 3 runs (109 atoms): 23 to 47 s each on one H100."]}